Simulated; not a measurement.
{"formula": "CsInGeCl6", "space_group": "P312", "property": "band gap", "method": {"name": "HSE06, without phonons or spin–orbit coupling, but for the values that name the coupling", "program": "dft", "known_error": "In our tests on 31 oxides and halides of Zn, Cd, Ga, In, Ge, Sn or Sb, HSE06's gap was nearly always narrower than the measured one, by 0.55 eV on average."}, "notes": ["HSE06's band edges were sought on its k-mesh, at points where the ground state's bands lie at or near their edges, and where its own levels pointed to a narrower gap. So a place that symmetry doesn't fix is usually taken from those bands, and is only rough.", "Coordinates of k are in the reciprocal axes of the conventional cell."], "values": {"band_gap_eV": 3.94, "gap_type": "indirect", "valence_top_at": "near k = (0.22, 0.14, 0.47)", "conduction_bottom_at": "Γ", "least_direct_gap_eV": 4.14, "least_direct_gap_at": "Γ", "band_gap_with_spin_orbit_eV": 3.94}, "structure": {"cell": {"a": 6.735, "c": 7.683}, "sites": [["Cs", "1a", 0, 0, 0], ["In", "1d", "1/3", "2/3", 0.5], ["Ge", "1f", "2/3", "1/3", 0.5], ["Cl", "6l", 0.0156, 0.376, 0.3078]], "relaxed_in": "r²SCAN+rVV10", "starting_structure": "a calculated one from the Alexandria database"}, "ground_state": {"method": "r²SCAN+rVV10", "program": "dft", "energy_above_hull_meV_per_atom": 63, "band_gap_eV": 3.27, "magnetic_order": "none"}, "notes_on_the_results": {"notes": ["Spin–orbit coupling doesn't change the gap in r²SCAN on this structure, and so is taken not to change HSE06's."]}, "run_times": {"this_property": ["HSE06 single point with band energies (9 atoms, 3×3×3 k-mesh, bands at 6 k-points): 41 s on 16 vCPUs (Intel Xeon).", "r²SCAN single point, 2 runs (9 atoms): 10 s (48 k-points) and 18 s (150 k-points) on 4 vCPUs (Intel Xeon).", "r²SCAN single point with band energies, 2 runs (9 atoms, 48 k-points): 14 s (bands at 14 k-points) and 20 s (bands at 34 k-points) on 4 vCPUs (Intel Xeon).", "r²SCAN+SOC single point with band energies (9 atoms, 48 k-points, with a search for the band edges over many further k-points): 33 s on 16 vCPUs (Intel Xeon).", "Together these used 24 vCPU-minutes.", "Of these, the runs added for a study of the band edges with spin–orbit coupling (methods run: r²SCAN, r²SCAN+SOC) used 13 vCPU-minutes.", "A calculation may also rest on runs that weren't added for it."]}}